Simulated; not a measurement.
{"series": "on Ge(100)-(2×1), with one OH and one H on each dimer, and every OH on the same side of the row: a precursor of Si binds at O–H and loses NMe₂ as HNMe₂", "what_changes": "the rest of the precursor", "about": "These values are gathered from the members' own records, and the series may have further members that aren't given here. A pair of members is compared in the methods that have both. The methods disagree on it if two put it in opposite orders, each by more than any stated margin, and it's otherwise too close to tell if one is within that margin. Signs are counted likewise. A percentage is null where the mean size is within the margin. Agreement between methods doesn't show that they're right.", "quantities": [{"quantity": "the barrier from the lowest earlier minimum on the surface to the saddle, in eV", "methods_and_checks": ["Plane-wave PAW DFT on slabs in the DFT code, with no zero-point terms. A learned potential proposed the structures, r²SCAN+rVV10 converged them, and any other method is a single point on those. This sort of step missed our check against measurements. Against 4 measured apparent activation energies, of silanes with silica's OH and of water with Al–CH₃, with zero-point terms added, r²SCAN+rVV10 was off by 0.27 eV on average (31% of their mean size), and too low in 2. On the same structures the error was 0.26 eV (30%) in HSE06-D3(BJ), 0.28 eV (33%) in rev-vdW-DF2, 0.48 eV (56%) in RPBE. Of 5 differences over 0.3 eV between those cases, r²SCAN+rVV10 had the right sign in 3, and was off by 0.45 eV (55%) on average. One reference was measured in supercritical CO₂, and one is our slope through two measured rates. No barrier of a metal precursor, or on a nitride, was checked. As a rough test of energies, one molecule's ligand exchanges in r²SCAN+rVV10 released this share of a whole cycle's measured heat, which includes the film's condensation: 72% for Al₂O₃. RPBE has no dispersion term, so can put a state that dispersion binds, as it does a large adsorbed molecule, far too high. The methods' agreement is therefore also counted without it. A value “on a cluster” is a hybrid's on the slab, corrected to the named method on a cluster that is cut from it, and so isn't independent of that hybrid's."], "members": [{"member": "SiH(NMe₂)₃", "r²SCAN+rVV10": 0.61, "CCSD(T) on a cluster": 0.67, "HSE06-D3(BJ)": 0.71, "rev-vdW-DF2": 0.59, "RPBE": 0.77, "ωB97M-V": 0.68}, {"member": "SiMe₃(NMe₂)", "r²SCAN+rVV10": 0.68, "CCSD(T) on a cluster": 0.69, "HSE06-D3(BJ)": 0.76, "rev-vdW-DF2": 0.68, "RPBE": 0.92, "ωB97M-V": 0.7}], "agreement": {"margin": 0.03, "all methods but CCSD(T) on a cluster and RPBE": {"on_each_member's_sign": {"agree": 2, "disagree": 0}, "on_each_pair's_order": {"agree": 0, "disagree": 0, "too_close_to_tell": 1}}, "all methods": {"on_each_member's_sign": {"agree": 2, "disagree": 0}, "on_each_pair's_order": {"agree": 0, "disagree": 0, "too_close_to_tell": 1}}, "HSE06-D3(BJ) against r²SCAN+rVV10": {"on_each_member's_sign": {"agree": 2, "disagree": 0}, "on_each_pair's_order": {"agree": 1, "disagree": 0}, "mean_difference": 0.09, "mean_absolute_difference_as_percent_of_the_mean_size": 14.0, "mean_absolute_difference_in_changes_between_members_as_percent_of_their_mean_size": 28.6}, "rev-vdW-DF2 against r²SCAN+rVV10": {"on_each_member's_sign": {"agree": 2, "disagree": 0}, "on_each_pair's_order": {"agree": 1, "disagree": 0}, "mean_difference": -0.01, "mean_absolute_difference_as_percent_of_the_mean_size": 1.6, "mean_absolute_difference_in_changes_between_members_as_percent_of_their_mean_size": 28.6}, "ωB97M-V against r²SCAN+rVV10": {"on_each_member's_sign": {"agree": 2, "disagree": 0}, "on_each_pair's_order": {"agree": 0, "disagree": 0, "too_close_to_tell": 1}, "mean_difference": 0.045, "mean_absolute_difference_as_percent_of_the_mean_size": 7.0, "mean_absolute_difference_in_changes_between_members_as_percent_of_their_mean_size": 71.4}, "CCSD(T) on a cluster against r²SCAN+rVV10": {"on_each_member's_sign": {"agree": 2, "disagree": 0}, "on_each_pair's_order": {"agree": 0, "disagree": 0, "too_close_to_tell": 1}, "mean_difference": 0.035, "mean_absolute_difference_as_percent_of_the_mean_size": 5.4, "mean_absolute_difference_in_changes_between_members_as_percent_of_their_mean_size": 71.4}, "RPBE against r²SCAN+rVV10": {"on_each_member's_sign": {"agree": 2, "disagree": 0}, "on_each_pair's_order": {"agree": 1, "disagree": 0}, "mean_difference": 0.2, "mean_absolute_difference_as_percent_of_the_mean_size": 31.0, "mean_absolute_difference_in_changes_between_members_as_percent_of_their_mean_size": 114.3}}}, {"quantity": "the largest rise on the whole way from the reactants to the products, any desorption included, in eV", "methods_and_checks": ["Plane-wave PAW DFT on slabs in the DFT code, with no zero-point terms. A learned potential proposed the structures, r²SCAN+rVV10 converged them, and any other method is a single point on those. This sort of step missed our check against measurements. Against 4 measured apparent activation energies, of silanes with silica's OH and of water with Al–CH₃, with zero-point terms added, r²SCAN+rVV10 was off by 0.27 eV on average (31% of their mean size), and too low in 2. On the same structures the error was 0.26 eV (30%) in HSE06-D3(BJ), 0.28 eV (33%) in rev-vdW-DF2, 0.48 eV (56%) in RPBE. Of 5 differences over 0.3 eV between those cases, r²SCAN+rVV10 had the right sign in 3, and was off by 0.45 eV (55%) on average. One reference was measured in supercritical CO₂, and one is our slope through two measured rates. No barrier of a metal precursor, or on a nitride, was checked. As a rough test of energies, one molecule's ligand exchanges in r²SCAN+rVV10 released this share of a whole cycle's measured heat, which includes the film's condensation: 72% for Al₂O₃. RPBE has no dispersion term, so can put a state that dispersion binds, as it does a large adsorbed molecule, far too high. The methods' agreement is therefore also counted without it. A value “on a cluster” is a hybrid's on the slab, corrected to the named method on a cluster that is cut from it, and so isn't independent of that hybrid's."], "members": [{"member": "SiH(NMe₂)₃", "r²SCAN+rVV10": 0.61, "CCSD(T) on a cluster": 0.67, "HSE06-D3(BJ)": 0.71, "rev-vdW-DF2": 0.59, "RPBE": 1.07, "ωB97M-V": 0.68}, {"member": "SiMe₃(NMe₂)", "r²SCAN+rVV10": 0.68, "CCSD(T) on a cluster": 0.69, "HSE06-D3(BJ)": 0.76, "rev-vdW-DF2": 0.68, "RPBE": 1.05, "ωB97M-V": 0.7}], "agreement": {"margin": 0.03, "all methods but CCSD(T) on a cluster and RPBE": {"on_each_member's_sign": {"agree": 2, "disagree": 0}, "on_each_pair's_order": {"agree": 0, "disagree": 0, "too_close_to_tell": 1}}, "all methods": {"on_each_member's_sign": {"agree": 2, "disagree": 0}, "on_each_pair's_order": {"agree": 0, "disagree": 0, "too_close_to_tell": 1}}, "HSE06-D3(BJ) against r²SCAN+rVV10": {"on_each_member's_sign": {"agree": 2, "disagree": 0}, "on_each_pair's_order": {"agree": 1, "disagree": 0}, "mean_difference": 0.09, "mean_absolute_difference_as_percent_of_the_mean_size": 14.0, "mean_absolute_difference_in_changes_between_members_as_percent_of_their_mean_size": 28.6}, "rev-vdW-DF2 against r²SCAN+rVV10": {"on_each_member's_sign": {"agree": 2, "disagree": 0}, "on_each_pair's_order": {"agree": 1, "disagree": 0}, "mean_difference": -0.01, "mean_absolute_difference_as_percent_of_the_mean_size": 1.6, "mean_absolute_difference_in_changes_between_members_as_percent_of_their_mean_size": 28.6}, "ωB97M-V against r²SCAN+rVV10": {"on_each_member's_sign": {"agree": 2, "disagree": 0}, "on_each_pair's_order": {"agree": 0, "disagree": 0, "too_close_to_tell": 1}, "mean_difference": 0.045, "mean_absolute_difference_as_percent_of_the_mean_size": 7.0, "mean_absolute_difference_in_changes_between_members_as_percent_of_their_mean_size": 71.4}, "CCSD(T) on a cluster against r²SCAN+rVV10": {"on_each_member's_sign": {"agree": 2, "disagree": 0}, "on_each_pair's_order": {"agree": 0, "disagree": 0, "too_close_to_tell": 1}, "mean_difference": 0.035, "mean_absolute_difference_as_percent_of_the_mean_size": 5.4, "mean_absolute_difference_in_changes_between_members_as_percent_of_their_mean_size": 71.4}, "RPBE against r²SCAN+rVV10": {"on_each_member's_sign": {"agree": 2, "disagree": 0}, "on_each_pair's_order": {"agree": 0, "disagree": 0, "too_close_to_tell": 1}, "mean_difference": 0.415, "mean_absolute_difference_as_percent_of_the_mean_size": 64.3, "mean_absolute_difference_in_changes_between_members_as_percent_of_their_mean_size": 128.6}}}, {"quantity": "the saddle's energy from the gas, in eV", "methods_and_checks": ["Plane-wave PAW DFT on slabs in the DFT code, with no zero-point terms. A learned potential proposed the structures, r²SCAN+rVV10 converged them, and any other method is a single point on those. This sort of step missed our check against measurements. Against 4 measured apparent activation energies, of silanes with silica's OH and of water with Al–CH₃, with zero-point terms added, r²SCAN+rVV10 was off by 0.27 eV on average (31% of their mean size), and too low in 2. On the same structures the error was 0.26 eV (30%) in HSE06-D3(BJ), 0.28 eV (33%) in rev-vdW-DF2, 0.48 eV (56%) in RPBE. Of 5 differences over 0.3 eV between those cases, r²SCAN+rVV10 had the right sign in 3, and was off by 0.45 eV (55%) on average. One reference was measured in supercritical CO₂, and one is our slope through two measured rates. No barrier of a metal precursor, or on a nitride, was checked. As a rough test of energies, one molecule's ligand exchanges in r²SCAN+rVV10 released this share of a whole cycle's measured heat, which includes the film's condensation: 72% for Al₂O₃. RPBE has no dispersion term, so can put a state that dispersion binds, as it does a large adsorbed molecule, far too high. The methods' agreement is therefore also counted without it. A value “on a cluster” is a hybrid's on the slab, corrected to the named method on a cluster that is cut from it, and so isn't independent of that hybrid's."], "members": [{"member": "SiH(NMe₂)₃", "r²SCAN+rVV10": -0.23, "CCSD(T) on a cluster": -0.2, "HSE06-D3(BJ)": -0.16, "rev-vdW-DF2": -0.2, "RPBE": 1.07, "ωB97M-V": -0.16}, {"member": "SiMe₃(NMe₂)", "r²SCAN+rVV10": -0.16, "CCSD(T) on a cluster": -0.12, "HSE06-D3(BJ)": -0.11, "rev-vdW-DF2": -0.14, "RPBE": 1.05, "ωB97M-V": -0.09}], "agreement": {"margin": 0.03, "all methods but CCSD(T) on a cluster and RPBE": {"on_each_member's_sign": {"agree": 2, "disagree": 0}, "on_each_pair's_order": {"agree": 1, "disagree": 0}}, "all methods": {"on_each_member's_sign": {"agree": 0, "disagree": 2}, "on_each_pair's_order": {"agree": 0, "disagree": 0, "too_close_to_tell": 1}}, "HSE06-D3(BJ) against r²SCAN+rVV10": {"on_each_member's_sign": {"agree": 2, "disagree": 0}, "on_each_pair's_order": {"agree": 1, "disagree": 0}, "mean_difference": 0.06, "mean_absolute_difference_as_percent_of_the_mean_size": 30.8, "mean_absolute_difference_in_changes_between_members_as_percent_of_their_mean_size": 28.6}, "rev-vdW-DF2 against r²SCAN+rVV10": {"on_each_member's_sign": {"agree": 2, "disagree": 0}, "on_each_pair's_order": {"agree": 1, "disagree": 0}, "mean_difference": 0.025, "mean_absolute_difference_as_percent_of_the_mean_size": 12.8, "mean_absolute_difference_in_changes_between_members_as_percent_of_their_mean_size": 14.3}, "ωB97M-V against r²SCAN+rVV10": {"on_each_member's_sign": {"agree": 2, "disagree": 0}, "on_each_pair's_order": {"agree": 1, "disagree": 0}, "mean_difference": 0.07, "mean_absolute_difference_as_percent_of_the_mean_size": 35.9, "mean_absolute_difference_in_changes_between_members_as_percent_of_their_mean_size": 0.0}, "CCSD(T) on a cluster against r²SCAN+rVV10": {"on_each_member's_sign": {"agree": 2, "disagree": 0}, "on_each_pair's_order": {"agree": 1, "disagree": 0}, "mean_difference": 0.035, "mean_absolute_difference_as_percent_of_the_mean_size": 17.9, "mean_absolute_difference_in_changes_between_members_as_percent_of_their_mean_size": 14.3}, "RPBE against r²SCAN+rVV10": {"on_each_member's_sign": {"agree": 0, "disagree": 2}, "on_each_pair's_order": {"agree": 0, "disagree": 0, "too_close_to_tell": 1}, "mean_difference": 1.25, "mean_absolute_difference_as_percent_of_the_mean_size": 643.6, "mean_absolute_difference_in_changes_between_members_as_percent_of_their_mean_size": 128.6}}}, {"quantity": "the adsorption energy, in eV", "methods_and_checks": ["Plane-wave PAW DFT on slabs in the DFT code, with no zero-point terms. A learned potential proposed the structures, r²SCAN+rVV10 converged them, and any other method is a single point on those. This sort of step missed our check against measurements. Against 4 measured apparent activation energies, of silanes with silica's OH and of water with Al–CH₃, with zero-point terms added, r²SCAN+rVV10 was off by 0.27 eV on average (31% of their mean size), and too low in 2. On the same structures the error was 0.26 eV (30%) in HSE06-D3(BJ), 0.28 eV (33%) in rev-vdW-DF2, 0.48 eV (56%) in RPBE. Of 5 differences over 0.3 eV between those cases, r²SCAN+rVV10 had the right sign in 3, and was off by 0.45 eV (55%) on average. One reference was measured in supercritical CO₂, and one is our slope through two measured rates. No barrier of a metal precursor, or on a nitride, was checked. As a rough test of energies, one molecule's ligand exchanges in r²SCAN+rVV10 released this share of a whole cycle's measured heat, which includes the film's condensation: 72% for Al₂O₃. RPBE has no dispersion term, so can put a state that dispersion binds, as it does a large adsorbed molecule, far too high. The methods' agreement is therefore also counted without it. A value “on a cluster” is a hybrid's on the slab, corrected to the named method on a cluster that is cut from it, and so isn't independent of that hybrid's."], "members": [{"member": "SiH(NMe₂)₃", "r²SCAN+rVV10": -0.84, "CCSD(T) on a cluster": -0.86, "HSE06-D3(BJ)": -0.87, "rev-vdW-DF2": -0.79, "RPBE": 0.3, "ωB97M-V": -0.84}, {"member": "SiMe₃(NMe₂)", "r²SCAN+rVV10": -0.84, "CCSD(T) on a cluster": -0.81, "HSE06-D3(BJ)": -0.86, "rev-vdW-DF2": -0.82, "RPBE": 0.14, "ωB97M-V": -0.79}], "agreement": {"margin": 0.03, "all methods but CCSD(T) on a cluster and RPBE": {"on_each_member's_sign": {"agree": 2, "disagree": 0}, "on_each_pair's_order": {"agree": 0, "disagree": 0, "too_close_to_tell": 1}}, "all methods": {"on_each_member's_sign": {"agree": 0, "disagree": 2}, "on_each_pair's_order": {"agree": 0, "disagree": 1}}, "HSE06-D3(BJ) against r²SCAN+rVV10": {"on_each_member's_sign": {"agree": 2, "disagree": 0}, "on_each_pair's_order": {"agree": 0, "disagree": 0, "too_close_to_tell": 1}, "mean_difference": -0.025, "mean_absolute_difference_as_percent_of_the_mean_size": 3.0, "mean_absolute_difference_in_changes_between_members_as_percent_of_their_mean_size": null}, "rev-vdW-DF2 against r²SCAN+rVV10": {"on_each_member's_sign": {"agree": 2, "disagree": 0}, "on_each_pair's_order": {"agree": 0, "disagree": 0, "too_close_to_tell": 1}, "mean_difference": 0.035, "mean_absolute_difference_as_percent_of_the_mean_size": 4.2, "mean_absolute_difference_in_changes_between_members_as_percent_of_their_mean_size": null}, "ωB97M-V against r²SCAN+rVV10": {"on_each_member's_sign": {"agree": 2, "disagree": 0}, "on_each_pair's_order": {"agree": 0, "disagree": 0, "too_close_to_tell": 1}, "mean_difference": 0.025, "mean_absolute_difference_as_percent_of_the_mean_size": 3.0, "mean_absolute_difference_in_changes_between_members_as_percent_of_their_mean_size": null}, "CCSD(T) on a cluster against r²SCAN+rVV10": {"on_each_member's_sign": {"agree": 2, "disagree": 0}, "on_each_pair's_order": {"agree": 0, "disagree": 0, "too_close_to_tell": 1}, "mean_difference": 0.005, "mean_absolute_difference_as_percent_of_the_mean_size": 3.0, "mean_absolute_difference_in_changes_between_members_as_percent_of_their_mean_size": null}, "RPBE against r²SCAN+rVV10": {"on_each_member's_sign": {"agree": 0, "disagree": 2}, "on_each_pair's_order": {"agree": 0, "disagree": 0, "too_close_to_tell": 1}, "mean_difference": 1.06, "mean_absolute_difference_as_percent_of_the_mean_size": 126.2, "mean_absolute_difference_in_changes_between_members_as_percent_of_their_mean_size": null}}}, {"quantity": "the reaction energy, in eV", "methods_and_checks": ["Plane-wave PAW DFT on slabs in the DFT code, with no zero-point terms. A learned potential proposed the structures, r²SCAN+rVV10 converged them, and any other method is a single point on those. This sort of step missed our check against measurements. Against 4 measured apparent activation energies, of silanes with silica's OH and of water with Al–CH₃, with zero-point terms added, r²SCAN+rVV10 was off by 0.27 eV on average (31% of their mean size), and too low in 2. On the same structures the error was 0.26 eV (30%) in HSE06-D3(BJ), 0.28 eV (33%) in rev-vdW-DF2, 0.48 eV (56%) in RPBE. Of 5 differences over 0.3 eV between those cases, r²SCAN+rVV10 had the right sign in 3, and was off by 0.45 eV (55%) on average. One reference was measured in supercritical CO₂, and one is our slope through two measured rates. No barrier of a metal precursor, or on a nitride, was checked. As a rough test of energies, one molecule's ligand exchanges in r²SCAN+rVV10 released this share of a whole cycle's measured heat, which includes the film's condensation: 72% for Al₂O₃. RPBE has no dispersion term, so can put a state that dispersion binds, as it does a large adsorbed molecule, far too high. The methods' agreement is therefore also counted without it. A value “on a cluster” is a hybrid's on the slab, corrected to the named method on a cluster that is cut from it, and so isn't independent of that hybrid's."], "members": [{"member": "SiH(NMe₂)₃", "note": "In RPBE another of its products lies lower.", "r²SCAN+rVV10": -1.18, "HSE06-D3(BJ)": -1.26, "rev-vdW-DF2": -1.07, "RPBE": -0.37, "ωB97M-V": -1.22}, {"member": "SiMe₃(NMe₂)", "r²SCAN+rVV10": -0.93, "CCSD(T) on a cluster": -0.96, "HSE06-D3(BJ)": -0.98, "rev-vdW-DF2": -0.86, "RPBE": -0.43, "ωB97M-V": -0.95}], "agreement": {"margin": 0.03, "all methods but RPBE and CCSD(T) on a cluster": {"on_each_member's_sign": {"agree": 2, "disagree": 0}, "on_each_pair's_order": {"agree": 1, "disagree": 0}}, "all methods": {"on_each_member's_sign": {"agree": 2, "disagree": 0}, "on_each_pair's_order": {"agree": 0, "disagree": 1}}, "HSE06-D3(BJ) against r²SCAN+rVV10": {"on_each_member's_sign": {"agree": 2, "disagree": 0}, "on_each_pair's_order": {"agree": 1, "disagree": 0}, "mean_difference": -0.065, "mean_absolute_difference_as_percent_of_the_mean_size": 6.2, "mean_absolute_difference_in_changes_between_members_as_percent_of_their_mean_size": 12.0}, "rev-vdW-DF2 against r²SCAN+rVV10": {"on_each_member's_sign": {"agree": 2, "disagree": 0}, "on_each_pair's_order": {"agree": 1, "disagree": 0}, "mean_difference": 0.09, "mean_absolute_difference_as_percent_of_the_mean_size": 8.5, "mean_absolute_difference_in_changes_between_members_as_percent_of_their_mean_size": 16.0}, "ωB97M-V against r²SCAN+rVV10": {"on_each_member's_sign": {"agree": 2, "disagree": 0}, "on_each_pair's_order": {"agree": 1, "disagree": 0}, "mean_difference": -0.03, "mean_absolute_difference_as_percent_of_the_mean_size": 2.8, "mean_absolute_difference_in_changes_between_members_as_percent_of_their_mean_size": 8.0}, "RPBE against r²SCAN+rVV10": {"on_each_member's_sign": {"agree": 2, "disagree": 0}, "on_each_pair's_order": {"agree": 0, "disagree": 1}, "mean_difference": 0.655, "mean_absolute_difference_as_percent_of_the_mean_size": 62.1, "mean_absolute_difference_in_changes_between_members_as_percent_of_their_mean_size": 124.0}}}]}